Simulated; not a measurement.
{"formula": "Tl3Co(NO2)6", "space_group": "Fm-3", "property": "refractive index and optical absorption", "method": {"name": "r²SCAN+U by independent particles, moved to HSE06's gap, without excitons, local fields, phonons or spin–orbit coupling", "program": "dft", "known_error": "In our test on pyrite, in which so large a shift was set by d levels, this method put the edge of absorption over 1 eV too high."}, "notes": ["If p, d or f levels of Tl form a band edge, spin–orbit coupling mixes them, which can brighten a weak or forbidden transition, though not one that parity forbids.", "The onsets share the error of HSE06's gap. In our tests on eight compounds of Cr, Fe, Co or Ni without moments, HSE06's gap was always wider than the measured one, by 0.5 to 2.3 eV, about as much as it lay above plain r²SCAN's.", "Coordinates of k are in the reciprocal axes of the conventional cell.", "The remaining notes are on the crystal's structure and ground state.", "In a compound of low-spin Fe, Co or Ni without moments, the gap in r²SCAN+U can be too wide as well as too narrow.", "With spin–orbit coupling a gap in r²SCAN+U is usually too narrow, so it needn't be nearer the real one than the gap without."], "caution": "Some of these results are doubtful; see the notes after them.", "structure": {"cell": {"a": 10.713}, "sites": [["Tl", "4a", 0, 0, 0], ["Tl", "8c", 0.25, 0.25, 0.25], ["Co", "4b", 0.5, 0.5, 0.5], ["N", "24e", 0.3184, 0, 0], ["O", "48h", 0, 0.0999, 0.2607]], "relaxed_in": "r²SCAN+U (U = 2.3 eV on Co)", "starting_structure": "a calculated one from the Materials Cloud three-dimensional crystals database, as copied in the data set Massive Atomic Diversity"}, "values": {"refractive_index_at_long_wavelengths": 2.02, "electronic_permittivity": 4.1, "refractive_index_at_589_nm": 2.14, "abbe_number": 10, "onset_of_direct_absorption_at_1_per_μm_eV": 3.08, "onset_above_band_gap_eV": 0.17, "onset_of_direct_absorption_at_10_per_μm_eV": 3.27, "direct_absorption_at_589_nm_per_μm": 0, "efficiency_of_an_ideal_solar_cell_0.5_μm_thick_by_direct_absorption_percent": 3.5}, "ground_state": {"method": "r²SCAN+U", "program": "dft", "energy_above_hull_meV_per_atom": 97, "magnetic_order": "none"}, "notes_on_the_results": {"notes": ["The shift to HSE06's gap, of 1.03 eV, is probably set by d or f levels. It would then be false for the other transitions, and this spectrum far from the real one.", "Every transition is moved up by 1.03 eV, which makes the least direct gap 3.08 eV, as in HSE06. The band gap in HSE06 is 2.91 eV, and without phonons nothing is absorbed between the two.", "The transition across r²SCAN+U's least direct gap, at a point near k = (0.39, 0.39, 0.28), is weak: its Kane energy 2|p|²/m is 0.15 eV, as a mean over polarisations. The first transition at that point whose mean Kane energy is 1 eV or more lies 2.77 eV higher.", "Up to 10 eV, the mean ε₂, smoothed, has 6 peaks, of which the lowest in energy and the most prominent are 3.4 at 3.7 eV, 3.6 at 4.7 eV, 6.2 at 5.8 eV and 5.1 at 7.9 eV.", "Sunlight (AM1.5G) offers 2.4 mA/cm² above the band gap of 2.91 eV, of which a film 500 nm thick on a mirror, with no reflection at its front, absorbs 1.4. With only the radiative loss of a perfect absorber with that gap, a film's efficiency would be 3.5%.", "Spin–orbit coupling, which is left out, narrows the least direct gap by 0.14 eV, and may move the onsets by as much.", "If this gap lies between the filled and the empty d levels of Co, HSE06 may overstate it, since in pyrite it sets such levels over 1 eV farther apart than GW does (Zhang and Jiang, 2021, Front. Chem. 9, 747972). The onsets would then be too high, and the index too low."]}, "run_times": {"this_property": ["HSE06 single point with band energies (22 atoms, 3×3×3 k-mesh, bands at 2 k-points): 50 s on 16 vCPUs (AMD EPYC).", "r²SCAN+U single point with independent-particle optics, 2 runs (22 atoms, 5×5×5 k-mesh): 15 s (1 k-point for the optics, 37 empty bands) and 3.2 min (71 empty bands) on 4 vCPUs (AMD EPYC).", "Together these used 27 vCPU-minutes."]}}